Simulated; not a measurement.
{"formula": "Na4SrHg3F12", "space_group": "Im-3", "property": "orbital make-up of the electronic states", "method": {"name": "r²SCAN, with Löwdin's projections of the states", "program": "our DFT code", "known_error": "In our tests on 61 crystals, our DFT code and VASP agreed within 0.05 eV on a centre and 1 point on a share nine times in ten, but another choice of orbitals often changes a share by 10 to 60% of itself, and typically moves a centre by 0.1 eV, or by 0.3 for an early metal's d and 0.7 for a metal's p."}, "notes": ["Our DFT code projects the states on free atoms' orbitals, made orthogonal by Löwdin's method, and our own script averages over energy, so counts and shares are approximate.", "A shell's centre is the mean energy of the middle 80% of its filled states, over all its element's atoms, and its marks are the means around their 10% and 90% points. Its count includes its share of the bonds, so a formally empty shell has one too.", "What a shell has below the lowest energy that is counted, as in the 2s bands of N, O and F, is left out, so its count can be short.", "Energies are from the valence-band top, and states are counted down to −12 eV, or −17 for Hg 5d. A shell may have gaps between its marks, so its centre is a mean and needn't be a level. Weight in a distant band can pull a mark far out, and the centre too.", "The shares of the highest filled and the lowest empty state are means over any states that are degenerate with them. Those within 0.3 eV can differ, since a flatter band nearby can outweigh that state.", "The empty d shell of Sr is projected on for the shares, and not for the counts.", "The d shell of Sr is wide enough to take in part of the neighbours' states, so its weight in the filled states can be too high.", "These states are calculated without spin–orbit coupling, which would split Hg 5d.", "The remaining notes are on the crystal's structure and ground state.", "The gap of a halide in r²SCAN is typically 25 to 35% too narrow, by our tests."], "caution": "Some of these results are doubtful; see the notes after them.", "structure": {"cell": {"a": 8.262}, "sites": [["Na", "8c", 0.25, 0.25, 0.25], ["Sr", "2a", 0, 0, 0], ["Hg", "6b", 0, 0.5, 0.5], ["F", "24g", 0, 0.1683, 0.2924]], "relaxed_in": "r²SCAN", "starting_structure": "a calculated one from the Alexandria database"}, "values": {"filled_shells": {"Hg 5d": {"electrons_per_atom": 9.9, "centre_eV": -4.33, "lower_mark_eV": -5.2, "upper_mark_eV": -1.5}, "F 2p": {"electrons_per_atom": 5.7, "centre_eV": -2.11, "lower_mark_eV": -4.0, "upper_mark_eV": -1.1}}, "shares_within_0.3_eV_of_the_valence_band_top_percent": {"F 2p": 67, "Hg 5d": 31, "Sr 4d": 1, "the rest": 1}, "shares_within_0.3_eV_of_the_conduction_band_bottom_percent": {"F 2p": 22, "Hg 5d": 4, "the rest": 74}, "shares_of_the_highest_filled_state_percent": {"F 2p": 68, "Hg 5d": 30, "Sr 4d": 1, "the rest": 1}, "shares_of_the_lowest_empty_state_percent": {"F 2p": 20, "Hg 5d": 4, "the rest": 76}}, "ground_state": {"method": "r²SCAN", "program": "our DFT code", "energy_above_hull_meV_per_atom": 48, "magnetic_order": "none"}, "notes_on_the_results": {"notes": ["The rest of the states lies in shells that aren't named, such as most elements' outer s, or in no orbital, as between the atoms. At the conduction-band bottom it is so large that the named shells are a poor description. Most metals' empty p shells aren't projected on, so their neighbours' counts and shares take in part of that weight."]}, "run_times": {"this_property": ["Our DFT code, r²SCAN single point with density of states, 2 runs (20 atoms, 5×5×5 k-mesh, 10×10×10 k-mesh for the density of states): 14 to 26 s each on 16 vCPUs (Intel Xeon).", "Of these, the runs added for the analysis of the shells (methods run: r²SCAN) used 6.9 vCPU-minutes.", "Of these, the runs added for the analysis of the band edges (methods run: r²SCAN) used 3.7 vCPU-minutes.", "A calculation may also rest on runs that weren't added for it."]}}